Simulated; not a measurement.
{"formula": "U2SiO8·2H2O", "space_group": "Fddd", "property": "band gap", "method": {"name": "HSE06, without phonons or spin–orbit coupling, but for the values that name the coupling", "program": "dft"}, "notes": ["The change that spin–orbit coupling makes to the gap is from HSE06 made self-consistent with it."], "structure": {"origin_choice": 2, "cell": {"a": 8.092, "b": 11.398, "c": 18.774}, "sites": [["U", "16g", 0.125, 0.125, 0.2938], ["H", "32h", 0.0365, 0.0935, 0.4505], ["Si", "8a", 0.125, 0.125, 0.125], ["O", "16g", 0.125, 0.125, 0.4212], ["O", "32h", 0.023, 0.0443, 0.0682], ["O", "32h", 0.0629, 0.2915, 0.5447]], "relaxed_in": "r²SCAN", "starting_structure": "a measured one from the Crystallography Open Database"}, "values": {"band_gap_eV": 4.07, "gap_type": "direct", "valence_top_at": "Γ", "conduction_bottom_at": "Γ", "least_direct_gap_eV": 4.07, "band_gap_with_spin_orbit_eV": 3.78, "least_direct_gap_with_spin_orbit_eV": 3.78}, "ground_state": {"method": "r²SCAN", "program": "dft", "energy_above_hull_meV_per_atom": 4, "band_gap_eV": 2.41, "band_gap_with_spin_orbit_eV": 2.03, "magnetic_order": "none"}, "notes_on_the_results": {"notes": ["A uranyl group also absorbs light from about 2.5 eV (Skrodzki et al., 2018, Sci. Rep. 8, 11629), by an excitation within the group, which a band gap leaves out."]}, "run_times": {"this_property": ["HSE06 single point with band energies (34 atoms, 32 k-points, bands at 1 k-point): 3.6 min on 16 vCPUs (AMD EPYC).", "HSE06 single point (34 atoms, 12 k-points): 58 s on 16 vCPUs (AMD EPYC).", "HSE06+SOC single point (34 atoms, 12 k-points): 21 min on 16 vCPUs (AMD EPYC).", "Together these used 6.9 vCPU-hours."]}}